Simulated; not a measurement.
{"material": "LaPd₃ on Si(111)", "family": "metallic compounds on silicon and germanium", "design": {"semiconductor": "Si", "face": "(111)", "contact": "LaPd3"}, "name": "LaPd₃ on Si(111)", "semiconductor": "Si", "semiconductor_face": "(111)", "contact": "LaPd3", "contact_structure": "relaxed from COD 1523422", "contact_space_group": "Pm-3m", "spin": "none, so any magnetic order is left out", "terminating_element": null, "segregated_element": null, "method": "Periodic cells of alternating semiconductor and contact, each with two interfaces and its own orientation of the contact, which takes the strain. The learned potential PET-MAD chose each cell's endings and arrangement. Our DFT code then relaxed all but the semiconductor's middle in r²SCAN (PAW, 480 eV). A barrier joins r²SCAN's Fermi level to the bulk's HSE06 band edges through the electrostatic potential in that middle, with spin–orbit coupling in the valence edge. It and the interface energy are means of the cell's two interfaces. The interface energy is against the bulk semiconductor and the strained contact, whose strain energy is the learned potential's, at the chemical potentials given, which are in the middle of any range that is left free, and against the pure element for any added atoms. That with no reservoir has each cell at the potentials that favour it least, of those that the two crystals allow. A relaxation has settled once its forces are under 0.12 eV/Å and the next step promises under 0.03 eV, or once they are under 0.35 eV/Å and two steps have gained under 0.03 eV.", "check_against_measurements": {"summary": "This method failed its comparison with measurements on such contacts. Against published barriers of 12 compound contacts on Si and Ge, half of them sputtered nitrides and most with one reading, it was 0.30 eV off (root mean square). The difference between two contacts was 0.36 eV off, which is worse than the 0.26 eV of predicting none, and had the right sign in only 7 of 18 pairs that differ by 0.2 eV or more. Three of the nitrides, including the worst miss, had an amorphous layer at the interface, which the calculation lacks, but it fails without them too. SiGe and interface energies are unchecked. So these values are this method's, and aren't known to be a real contact's.", "properties": {}}, "notes": ["every interface is clean and at 0 K; the search lets the outer 3 to 4 Å of each crystal mix, which for a reactive metal can take up most or all of the contact, as that may be only 11 Å thick", "the search is short and can miss the lowest arrangement, and the barriers have no image lowering or band bending", "the k-mesh is shifted to leave out the zone's centre, so states at a band's very edge aren't sampled; a negative barrier means that the Fermi level lies in the band, and its size is rough", "VASP supplied the band edges' small steps from the k-mesh to the true extrema, and the spin–orbit shift"], "caution": "Some of these results are doubtful; see the notes after them.", "electron_barrier_eV": 0.61, "hole_barrier_eV": 0.51, "hse06_band_gap_eV": 1.12, "interface_energy_J_per_m2": -0.15, "interface_energy_with_no_reservoir_J_per_m2": -0.1, "values_are": "means over the cells", "cells_without_a_result": 0, "barrier_standard_error_eV": 0.1, "barrier_standard_error_is": "from the 0.14 eV by which such a contact's cells usually scatter", "chemical_potentials_against_the_elements_eV": {"Si": 0.0, "La": -1.66, "Pd": -0.55}, "cells": [{"contact_face": "(111)", "contact_strains_percent": [-1.1, -1.1], "area_angstrom2": 89.7, "formula": "La18Pd55Si111", "electron_barrier_eV": 0.59, "hole_barrier_eV": 0.53, "interface_energy_J_per_m2": -0.18, "depth_of_the_deepest_atom_whose_bonding_differs_from_the_bulks_angstrom": 4.0, "k_mesh": [4, 4, 1], "largest_force_eV_per_angstrom": 0.058, "relaxation_settled": true, "thickest_mixed_layer_angstrom": 4.8, "contact_atoms": 73, "contact_atoms_over_3.6_angstrom_from_the_semiconductors": 27, "structure_from_the_learned_potential": {"lattice_angstrom": [[-1.923, 9.993, 0.0], [-7.693, -6.662, 0.0], [1.149, 1.687, 39.558]], "species": ["Pd", "Pd", "Pd", "Pd", "Pd", "Pd", "La", "Pd", "La", "La", "Pd", "Pd", "Si", "Si", "Si", "Si", "Si", "Pd", "La", "Si", "Pd", "Si", "Pd", "La", "La", "Pd", "Si", "Pd", "Si", "Pd", "Si", "Si", "Si", "Si", "Si", "Pd", "Pd", "Pd", "Pd", "Si", "Si", "Si", "Si", "Si", "Si", "Si", "Si", "Si", "Si", "Si", "Si", "Si", "Si", "Si", "Si", "Si", "Si", "Si", "Si", "Si", "Si", "Si", "Si", "Si", "Si", "Si", "Si", "Si", "Si", "Si", "Si", "Si", "Si", "Si", "Si", "Si", "Si", "Si", "Si", "Si", "Si", "Si", "Si", "Si", "Si", "Si", "Si", "Si", "Si", "Si", "Si", "Si", "Si", "Si", "Si", "Si", "Si", "Si", "Si", "Si", "Si", "Si", "Si", "Si", "Si", "Si", "Si", "Si", "Si", "Si", "Si", "Si", "Si", "Si", "Si", "Si", "Si", "Si", "Si", "Si", "Si", "Si", "Si", "Pd", "Si", "Si", "Si", "Si", "Si", "Si", "Si", "Pd", "Pd", "Si", "Pd", "Pd", "Pd", "Si", "Pd", "Si", "Si", "Pd", "La", "La", "La", "Pd", "Si", "Si", "La", "La", "La", "Pd", "Pd", "Pd", "Pd", "Pd", "Pd", "Pd", "Pd", "Pd", "Pd", "Pd", "Pd", "Pd", "Pd", "Pd", "Pd", "Pd", "Pd", "La", "La", "La", "Pd", "Pd", "Pd", "Pd", "Pd", "Pd", "Pd", "Pd", "Pd", "La", "La", "La"], "cartesian_positions_angstrom": [[-1.69, 8.759, -16.978], [-5.774, -0.774, -16.322], [-3.94, 4.508, -16.385], [-1.938, 2.578, -16.23], [-4.664, 1.927, -16.041], [-6.772, -3.389, -16.172], [-1.242, 5.515, -16.152], [-5.822, 6.798, -15.52], [-6.976, 4.162, -16.255], [-2.732, -0.423, -16.055], [-7.295, 1.269, -15.126], [-0.161, 1.026, -14.72], [-1.938, 8.398, -14.733], [-4.474, 5.183, -14.238], [-5.599, -1.956, -14.308], [-5.286, 0.69, -14.079], [-7.557, -3.325, -13.814], [-3.613, 7.252, -13.529], [-2.745, 2.417, -13.165], [-8.07, 3.1, -13.54], [-5.692, 3.374, -13.338], [-1.442, -0.346, -13.074], [-3.922, -0.809, -12.782], [-4.774, -3.822, -12.093], [-8.122, -0.325, -12.428], [-3.753, 5.018, -11.753], [-7.844, -4.128, -11.439], [-5.508, 1.3, -11.572], [-3.244, 7.535, -11.179], [-0.889, 0.118, -10.801], [-7.711, 2.666, -11.293], [-3.337, 0.665, -10.548], [-1.999, 3.788, -10.516], [-5.39, -0.949, -10.789], [-5.499, 3.601, -10.655], [-3.18, -1.718, -9.986], [-6.208, -5.307, -9.992], [-7.16, -2.24, -9.966], [-1.812, 6.141, -9.86], [-1.979, 9.999, -8.392], [-7.668, -0.111, -8.322], [-3.823, 6.709, -8.365], [-3.82, 0.07, -8.236], [-5.781, -3.387, -8.25], [-1.984, 3.331, -8.206], [-5.729, 3.33, -8.286], [-1.9, 7.788, -7.52], [-3.863, -2.23, -7.512], [-5.795, 1.1, -7.518], [-7.706, 4.371, -7.469], [-3.88, 4.498, -7.456], [-1.889, 1.112, -7.424], [-7.709, -2.282, -7.407], [-7.693, -2.221, -5.104], [-1.923, 7.773, -5.104], [-5.77, 1.11, -5.104], [-7.693, 4.442, -5.104], [-1.923, 1.11, -5.104], [-3.846, 4.442, -5.104], [-3.846, -2.221, -5.104], [-5.77, -1.11, -4.318], [-7.693, 2.221, -4.318], [-3.846, 2.221, -4.318], [-5.77, 5.552, -4.318], [-7.693, -4.442, -4.318], [-1.923, 5.552, -4.318], [-1.923, -1.11, -4.318], [-5.77, -1.11, -1.963], [-7.693, 2.221, -1.963], [-3.846, 2.221, -1.963], [-5.77, 5.552, -1.963], [-7.693, -4.442, -1.963], [-1.923, 5.552, -1.963], [-1.923, -1.11, -1.963], [-3.846, 0.0, -1.178], [-5.77, 3.331, -1.178], [-1.923, 3.331, -1.178], [-3.846, 6.662, -1.178], [-5.77, -3.331, -1.178], [-7.693, 0.0, -1.178], [-1.923, 9.993, -1.178], [-3.846, 0.0, 1.178], [-5.77, 3.331, 1.178], [-1.923, 3.331, 1.178], [-3.846, 6.662, 1.178], [-5.77, -3.331, 1.178], [-7.693, 0.0, 1.178], [-1.923, 9.993, 1.178], [-1.923, 1.11, 1.963], [-3.846, 4.442, 1.963], [-7.693, -2.221, 1.963], [-1.923, 7.773, 1.963], [-3.846, -2.221, 1.963], [-5.77, 1.11, 1.963], [-7.693, 4.442, 1.963], [-1.923, 1.11, 4.318], [-3.846, 4.442, 4.318], [-7.693, -2.221, 4.318], [-1.923, 7.773, 4.318], [-3.846, -2.221, 4.318], [-5.77, 1.11, 4.318], [-7.693, 4.442, 4.318], [-7.693, -4.442, 5.104], [-1.923, 5.552, 5.104], [-5.77, -1.11, 5.104], [-7.693, 2.221, 5.104], [-1.923, -1.11, 5.104], [-3.846, 2.221, 5.104], [-5.77, 5.552, 5.104], [-1.924, 5.531, 7.417], [-1.968, -1.11, 7.428], [-5.759, -1.111, 7.457], [-7.694, -4.474, 7.476], [-5.773, 5.592, 7.478], [-7.7, 2.214, 7.495], [-3.852, 2.225, 7.545], [-7.705, -0.046, 8.198], [-3.811, 6.673, 8.225], [-1.976, 9.934, 8.23], [-5.795, -3.322, 8.275], [-5.801, 3.402, 8.304], [-1.878, 3.345, 8.32], [-3.864, -0.014, 8.381], [-3.601, 3.277, 10.248], [-7.694, -0.872, 10.38], [-2.36, 9.221, 10.421], [-3.401, 6.925, 10.511], [-6.213, -3.135, 10.591], [-4.226, 1.025, 10.591], [-1.046, 3.559, 10.61], [-5.935, 3.767, 10.643], [-2.91, -1.046, 10.777], [-5.632, -0.75, 11.481], [-7.978, 2.667, 11.622], [-1.835, 5.628, 11.878], [-4.516, 5.352, 12.132], [-7.252, 5.095, 12.18], [-4.108, -2.734, 12.217], [-0.287, 0.858, 12.319], [-7.617, 0.4, 12.508], [-2.7, 0.664, 12.528], [-2.201, 2.981, 12.65], [-5.284, 2.297, 13.279], [-2.995, 8.082, 13.43], [-7.17, -2.694, 13.502], [-4.086, -0.885, 13.823], [-2.804, 4.819, 14.142], [-8.318, 3.982, 14.253], [-5.78, 5.969, 15.39], [-1.929, 1.454, 15.594], [-7.631, 0.379, 15.864], [-6.664, 3.145, 15.901], [-1.884, 9.237, 15.958], [-4.764, 0.926, 15.98], [-3.919, 3.631, 15.949], [-5.743, -1.8, 15.986], [-2.881, 6.486, 15.993], [-1.014, 4.309, 16.004], [-6.777, -4.4, 16.044], [-2.74, -1.362, 16.108], [-0.67, 2.631, 18.349], [-6.364, 1.501, 18.34], [-4.474, 7.021, 18.417], [-1.573, -0.145, 18.347], [-7.343, -1.263, 18.407], [-5.424, 4.307, 18.252], [-3.478, 2.05, 18.382], [-1.591, 7.587, 18.347], [-5.377, -3.452, 18.295], [-4.442, -0.717, 18.481], [-2.563, 4.811, 18.489], [-8.306, 3.75, 18.369], [-3.158, 0.442, 20.894], [-1.194, 5.936, 20.854], [-6.877, 4.982, 20.59], [-4.101, -2.326, 20.951], [-2.232, 3.157, 20.997], [-7.964, 1.922, 20.655], [-6.063, -0.164, 20.937], [-4.136, 5.412, 20.863], [-0.429, 1.001, 20.669], [-7.006, -2.99, 20.902], [-5.141, 2.664, 20.885], [-3.163, 8.202, 20.916]]}, "structure_relaxed_in_r2scan": {"lattice_angstrom": [[-1.923, 9.993, 0.0], [-7.693, -6.662, 0.0], [1.135, 1.714, 39.534]], "species": ["Pd", "Pd", "Pd", "Pd", "Pd", "Pd", "La", "Pd", "La", "La", "Pd", "Pd", "Si", "Si", "Si", "Si", "Si", "Pd", "La", "Si", "Pd", "Si", "Pd", "La", "La", "Pd", "Si", "Pd", "Si", "Pd", "Si", "Si", "Si", "Si", "Si", "Pd", "Pd", "Pd", "Pd", "Si", "Si", "Si", "Si", "Si", "Si", "Si", "Si", "Si", "Si", "Si", "Si", "Si", "Si", "Si", "Si", "Si", "Si", "Si", "Si", "Si", "Si", "Si", "Si", "Si", "Si", "Si", "Si", "Si", "Si", "Si", "Si", "Si", "Si", "Si", "Si", "Si", "Si", "Si", "Si", "Si", "Si", "Si", "Si", "Si", "Si", "Si", "Si", "Si", "Si", "Si", "Si", "Si", "Si", "Si", "Si", "Si", "Si", "Si", "Si", "Si", "Si", "Si", "Si", "Si", "Si", "Si", "Si", "Si", "Si", "Si", "Si", "Si", "Si", "Si", "Si", "Si", "Si", "Si", "Si", "Si", "Si", "Si", "Si", "Pd", "Si", "Si", "Si", "Si", "Si", "Si", "Si", "Pd", "Pd", "Si", "Pd", "Pd", "Pd", "Si", "Pd", "Si", "Si", "Pd", "La", "La", "La", "Pd", "Si", "Si", "La", "La", "La", "Pd", "Pd", "Pd", "Pd", "Pd", "Pd", "Pd", "Pd", "Pd", "Pd", "Pd", "Pd", "Pd", "Pd", "Pd", "Pd", "Pd", "Pd", "La", "La", "La", "Pd", "Pd", "Pd", "Pd", "Pd", "Pd", "Pd", "Pd", "Pd", "La", "La", "La"], "cartesian_positions_angstrom": [[-1.671, 8.756, -16.967], [-5.776, -0.794, -16.297], [-3.94, 4.435, -16.407], [-1.902, 2.557, -16.215], [-4.647, 1.882, -16.066], [-6.799, -3.411, -16.147], [-1.263, 5.513, -16.124], [-5.854, 6.779, -15.648], [-7.01, 4.118, -16.25], [-2.685, -0.432, -16.072], [-7.288, 1.242, -15.141], [-0.125, 1.021, -14.703], [-1.932, 8.424, -14.711], [-4.492, 5.229, -14.322], [-5.596, -2.025, -14.328], [-5.26, 0.587, -14.165], [-7.564, -3.337, -13.783], [-3.613, 7.246, -13.51], [-2.781, 2.423, -13.164], [-8.066, 3.01, -13.471], [-5.696, 3.438, -13.333], [-1.505, -0.362, -13.075], [-4.006, -0.915, -12.753], [-4.807, -3.927, -12.126], [-8.075, -0.304, -12.439], [-3.745, 5.037, -11.714], [-7.884, -4.098, -11.392], [-5.387, 1.296, -11.649], [-3.316, 7.62, -11.179], [-0.921, 0.142, -10.808], [-7.524, 2.662, -11.243], [-3.317, 0.54, -10.535], [-1.952, 3.904, -10.495], [-5.414, -0.948, -10.793], [-5.338, 3.517, -10.634], [-3.314, -1.895, -9.939], [-6.25, -5.305, -9.993], [-7.15, -2.202, -9.92], [-1.79, 6.276, -9.901], [-2.004, 9.996, -8.407], [-7.703, -0.078, -8.272], [-3.844, 6.687, -8.304], [-3.818, 0.04, -8.217], [-5.775, -3.393, -8.232], [-1.991, 3.318, -8.209], [-5.713, 3.316, -8.272], [-1.924, 7.811, -7.517], [-3.876, -2.246, -7.464], [-5.79, 1.082, -7.511], [-7.705, 4.354, -7.49], [-3.873, 4.476, -7.442], [-1.891, 1.104, -7.424], [-7.729, -2.283, -7.419], [-7.693, -2.221, -5.104], [-1.923, 7.773, -5.104], [-5.77, 1.11, -5.104], [-7.693, 4.442, -5.104], [-1.923, 1.11, -5.104], [-3.846, 4.442, -5.104], [-3.846, -2.221, -5.104], [-5.77, -1.11, -4.318], [-7.693, 2.221, -4.318], [-3.846, 2.221, -4.318], [-5.77, 5.552, -4.318], [-7.693, -4.442, -4.318], [-1.923, 5.552, -4.318], [-1.923, -1.11, -4.318], [-5.77, -1.11, -1.963], [-7.693, 2.221, -1.963], [-3.846, 2.221, -1.963], [-5.77, 5.552, -1.963], [-7.693, -4.442, -1.963], [-1.923, 5.552, -1.963], [-1.923, -1.11, -1.963], [-3.846, 0.0, -1.178], [-5.77, 3.331, -1.178], [-1.923, 3.331, -1.178], [-3.846, 6.662, -1.178], [-5.77, -3.331, -1.178], [-7.693, 0.0, -1.178], [-1.923, 9.993, -1.178], [-3.846, 0.0, 1.178], [-5.77, 3.331, 1.178], [-1.923, 3.331, 1.178], [-3.846, 6.662, 1.178], [-5.77, -3.331, 1.178], [-7.693, 0.0, 1.178], [-1.923, 9.993, 1.178], [-1.923, 1.11, 1.963], [-3.846, 4.442, 1.963], [-7.693, -2.221, 1.963], [-1.923, 7.773, 1.963], [-3.846, -2.221, 1.963], [-5.77, 1.11, 1.963], [-7.693, 4.442, 1.963], [-1.923, 1.11, 4.318], [-3.846, 4.442, 4.318], [-7.693, -2.221, 4.318], [-1.923, 7.773, 4.318], [-3.846, -2.221, 4.318], [-5.77, 1.11, 4.318], [-7.693, 4.442, 4.318], [-7.693, -4.442, 5.104], [-1.923, 5.552, 5.104], [-5.77, -1.11, 5.104], [-7.693, 2.221, 5.104], [-1.923, -1.11, 5.104], [-3.846, 2.221, 5.104], [-5.77, 5.552, 5.104], [-1.944, 5.521, 7.416], [-1.991, -1.119, 7.432], [-5.788, -1.118, 7.463], [-7.73, -4.47, 7.477], [-5.787, 5.59, 7.475], [-7.739, 2.223, 7.477], [-3.894, 2.224, 7.543], [-7.732, -0.028, 8.187], [-3.815, 6.666, 8.232], [-2.005, 9.943, 8.22], [-5.819, -3.333, 8.26], [-5.848, 3.395, 8.255], [-1.914, 3.343, 8.328], [-3.892, -0.021, 8.373], [-3.532, 3.2, 10.277], [-7.775, -0.826, 10.385], [-2.356, 9.218, 10.408], [-3.325, 6.94, 10.501], [-6.212, -3.178, 10.581], [-4.182, 0.978, 10.643], [-1.05, 3.644, 10.637], [-5.894, 3.731, 10.586], [-2.917, -1.084, 10.868], [-5.631, -0.848, 11.366], [-7.935, 2.673, 11.548], [-1.826, 5.694, 12.022], [-4.479, 5.294, 12.004], [-7.196, 5.047, 12.184], [-4.034, -2.836, 12.182], [-0.187, 0.852, 12.31], [-7.506, 0.43, 12.455], [-2.589, 0.731, 12.497], [-2.111, 3.034, 12.739], [-5.194, 2.349, 13.281], [-3.013, 8.108, 13.441], [-7.046, -2.675, 13.504], [-4.012, -0.891, 13.697], [-2.646, 4.868, 14.262], [-8.262, 3.965, 14.283], [-5.742, 5.989, 15.487], [-1.879, 1.457, 15.631], [-7.595, 0.384, 15.756], [-6.594, 3.127, 15.877], [-1.85, 9.238, 15.927], [-4.714, 0.911, 15.972], [-3.865, 3.644, 15.936], [-5.681, -1.755, 15.989], [-2.856, 6.549, 16.022], [-0.917, 4.322, 16.025], [-6.724, -4.386, 16.008], [-2.752, -1.32, 16.074], [-0.619, 2.638, 18.328], [-6.35, 1.515, 18.312], [-4.477, 7.032, 18.405], [-1.551, -0.15, 18.332], [-7.324, -1.225, 18.403], [-5.402, 4.307, 18.226], [-3.436, 2.057, 18.374], [-1.564, 7.608, 18.328], [-5.379, -3.446, 18.286], [-4.43, -0.705, 18.504], [-2.536, 4.824, 18.455], [-8.284, 3.743, 18.322], [-3.142, 0.436, 20.923], [-1.192, 5.964, 20.841], [-6.884, 4.978, 20.557], [-4.106, -2.318, 20.968], [-2.2, 3.179, 20.973], [-7.951, 1.954, 20.646], [-6.061, -0.134, 20.952], [-4.14, 5.417, 20.821], [-0.405, 1.0, 20.639], [-7.004, -2.972, 20.874], [-5.121, 2.674, 20.838], [-3.141, 8.21, 20.881]]}}, {"contact_face": "(111)", "contact_strains_percent": [-1.1, -1.1], "area_angstrom2": 89.7, "formula": "La18Pd55Si111", "electron_barrier_eV": 0.63, "hole_barrier_eV": 0.48, "interface_energy_J_per_m2": -0.12, "k_mesh": [4, 4, 1], "largest_force_eV_per_angstrom": 0.105, "relaxation_settled": true, "thickest_mixed_layer_angstrom": 4.3, "contact_atoms": 73, "contact_atoms_over_3.6_angstrom_from_the_semiconductors": 30, "structure_from_the_learned_potential": {"lattice_angstrom": [[-1.923, 9.993, 0.0], [-7.693, -6.662, 0.0], [2.82, 2.964, 39.565]], "species": ["Pd", "Pd", "La", "Pd", "Pd", "Pd", "La", "Pd", "La", "Pd", "Pd", "Pd", "Si", "Si", "Si", "Pd", "Pd", "Pd", "La", "La", "La", "Pd", "Si", "Pd", "Pd", "Pd", "Si", "Si", "Si", "Si", "Pd", "Si", "Si", "Si", "Si", "Pd", "Si", "Si", "Si", "Si", "Si", "Si", "Si", "Si", "Si", "Si", "Si", "Si", "Si", "Si", "Si", "Si", "Si", "Si", "Si", "Si", "Si", "Si", "Si", "Si", "Si", "Si", "Si", "Si", "Si", "Si", "Si", "Si", "Si", "Si", "Si", "Si", "Si", "Si", "Si", "Si", "Si", "Si", "Si", "Si", "Si", "Si", "Si", "Si", "Si", "Si", "Si", "Si", "Si", "Si", "Si", "Si", "Si", "Si", "Si", "Si", "Si", "Si", "Si", "Si", "Si", "Si", "Si", "Si", "Si", "Si", "Si", "Si", "Si", "Si", "Si", "Si", "Si", "Si", "Si", "Si", "Si", "Si", "Si", "Si", "Si", "Si", "Pd", "Pd", "Si", "Si", "Si", "Si", "Si", "Pd", "Si", "Si", "Si", "Pd", "Pd", "Pd", "Pd", "Pd", "Si", "Si", "Si", "La", "La", "La", "Pd", "Pd", "Si", "Si", "La", "La", "Pd", "Pd", "La", "Pd", "Pd", "Pd", "Pd", "Pd", "Pd", "Pd", "Pd", "Pd", "Pd", "Pd", "Pd", "Pd", "Pd", "Pd", "Pd", "La", "La", "La", "Pd", "Pd", "Pd", "Pd", "Pd", "Pd", "Pd", "Pd", "Pd", "La", "La", "La"], "cartesian_positions_angstrom": [[-4.916, 2.079, -16.395], [-6.82, -3.611, -16.275], [-7.742, 1.245, -16.235], [-3.913, 4.636, -16.296], [-8.623, -1.485, -16.278], [-5.859, -0.958, -16.23], [-3.949, -3.28, -16.108], [-2.977, -0.354, -16.15], [-1.99, 2.45, -16.102], [-3.054, 7.483, -16.129], [-6.847, 4.028, -16.054], [-0.149, 0.136, -15.983], [-4.786, 0.588, -14.572], [-2.51, 5.594, -14.482], [-8.173, 3.438, -14.046], [-4.237, -1.585, -13.873], [-7.506, -4.549, -13.806], [-1.664, 7.885, -13.71], [-4.891, 3.539, -13.542], [-7.07, -1.608, -13.367], [-1.896, 0.033, -13.116], [-4.274, 6.585, -13.165], [-1.822, 3.247, -12.949], [-7.302, 2.446, -11.902], [-5.153, 0.467, -11.92], [-2.069, 5.546, -11.783], [-6.675, -5.484, -11.721], [-4.307, -2.037, -11.575], [-1.682, 7.895, -11.353], [-4.485, 5.412, -11.038], [-3.059, 2.61, -10.916], [-7.418, 0.067, -10.702], [-0.895, 3.774, -10.672], [-6.176, -3.408, -10.626], [-5.459, 3.196, -10.563], [-3.994, 7.691, -10.555], [-3.289, 0.113, -10.398], [-0.634, -0.069, -10.383], [-1.922, 3.325, -8.43], [-3.885, 6.677, -8.351], [-7.666, 0.002, -8.32], [-5.804, -3.347, -8.271], [-5.744, 3.32, -8.245], [-1.948, 9.968, -8.141], [-3.806, -0.004, -8.142], [-3.821, 4.462, -7.516], [-7.713, -2.219, -7.478], [-1.933, 7.716, -7.473], [-3.859, -2.252, -7.46], [-7.683, 4.434, -7.477], [-5.766, 1.105, -7.458], [-1.907, 1.155, -7.417], [-7.693, -2.221, -5.104], [-1.923, 7.773, -5.104], [-5.77, 1.11, -5.104], [-7.693, 4.442, -5.104], [-1.923, 1.11, -5.104], [-3.846, 4.442, -5.104], [-3.846, -2.221, -5.104], [-5.77, -1.11, -4.318], [-7.693, 2.221, -4.318], [-3.846, 2.221, -4.318], [-5.77, 5.552, -4.318], [-7.693, -4.442, -4.318], [-1.923, 5.552, -4.318], [-1.923, -1.11, -4.318], [-5.77, -1.11, -1.963], [-7.693, 2.221, -1.963], [-3.846, 2.221, -1.963], [-5.77, 5.552, -1.963], [-7.693, -4.442, -1.963], [-1.923, 5.552, -1.963], [-1.923, -1.11, -1.963], [-3.846, 0.0, -1.178], [-5.77, 3.331, -1.178], [-1.923, 3.331, -1.178], [-3.846, 6.662, -1.178], [-5.77, -3.331, -1.178], [-7.693, 0.0, -1.178], [-1.923, 9.993, -1.178], [-3.846, 0.0, 1.178], [-5.77, 3.331, 1.178], [-1.923, 3.331, 1.178], [-3.846, 6.662, 1.178], [-5.77, -3.331, 1.178], [-7.693, 0.0, 1.178], [-1.923, 9.993, 1.178], [-1.923, 1.11, 1.963], [-3.846, 4.442, 1.963], [-7.693, -2.221, 1.963], [-1.923, 7.773, 1.963], [-3.846, -2.221, 1.963], [-5.77, 1.11, 1.963], [-7.693, 4.442, 1.963], [-1.923, 1.11, 4.318], [-3.846, 4.442, 4.318], [-7.693, -2.221, 4.318], [-1.923, 7.773, 4.318], [-3.846, -2.221, 4.318], [-5.77, 1.11, 4.318], [-7.693, 4.442, 4.318], [-7.693, -4.442, 5.104], [-1.923, 5.552, 5.104], [-5.77, -1.11, 5.104], [-7.693, 2.221, 5.104], [-1.923, -1.11, 5.104], [-3.846, 2.221, 5.104], [-5.77, 5.552, 5.104], [-7.72, 2.212, 7.391], [-5.826, -1.064, 7.454], [-1.929, 5.51, 7.468], [-5.795, 5.6, 7.456], [-1.925, -1.121, 7.481], [-7.691, -4.443, 7.521], [-3.82, 2.207, 7.548], [-5.809, 3.352, 8.161], [-5.78, -3.258, 8.244], [-3.833, 6.643, 8.269], [-3.878, -0.057, 8.271], [-7.772, 0.044, 8.262], [-9.583, 3.31, 8.291], [-1.882, 3.321, 8.416], [-5.057, 5.664, 10.174], [-3.437, 7.919, 10.458], [-6.29, 3.337, 10.444], [-8.577, 0.547, 10.442], [-3.827, -0.879, 10.488], [-5.223, -2.853, 10.493], [-8.95, 2.927, 10.561], [-3.116, 3.566, 10.634], [-0.883, 2.924, 10.754], [-4.709, 1.796, 11.333], [-2.84, 5.833, 11.529], [-7.082, 5.104, 11.959], [-6.905, -2.766, 12.204], [-7.813, -5.472, 12.254], [-5.524, -0.289, 12.326], [-2.816, 0.385, 12.345], [-4.826, 4.37, 12.34], [-7.976, -0.667, 12.37], [-2.809, 8.936, 12.541], [-3.509, -2.653, 13.267], [-7.476, 2.241, 13.276], [-1.936, 3.483, 13.614], [-4.584, 2.391, 13.698], [-2.199, 6.764, 13.741], [-6.396, -4.542, 14.164], [-4.221, 0.248, 14.45], [-6.889, -1.237, 15.537], [-1.102, -0.196, 15.588], [-5.033, -3.543, 15.994], [-3.924, 6.988, 15.997], [-5.002, 4.354, 15.934], [-7.864, 3.708, 15.993], [-5.944, 1.516, 16.007], [-7.944, -4.017, 16.044], [-3.038, 2.033, 16.044], [-8.716, 1.018, 16.068], [-2.056, 4.863, 16.088], [-3.921, -1.114, 16.249], [-3.383, 3.718, 18.406], [-5.368, -1.867, 18.482], [-9.144, 2.638, 18.384], [-6.226, 3.19, 18.412], [-8.139, -2.369, 18.378], [-2.314, -1.275, 18.485], [-5.305, 5.96, 18.429], [-7.167, 0.344, 18.356], [-1.434, 1.439, 18.372], [-6.277, -4.61, 18.542], [-2.373, 6.514, 18.508], [-4.312, 0.888, 18.482], [-6.572, 4.82, 20.965], [-8.419, -0.745, 20.852], [-2.677, 0.368, 20.911], [-7.54, -5.761, 20.981], [-3.718, 5.36, 20.857], [-5.62, -0.184, 20.899], [-6.556, -2.966, 21.031], [-2.732, 8.129, 20.964], [-4.624, 2.603, 20.86], [-1.727, 3.14, 20.812], [-3.698, -2.398, 20.909], [-7.524, 2.062, 20.8]]}, "structure_relaxed_in_r2scan": {"lattice_angstrom": [[-1.923, 9.993, 0.0], [-7.693, -6.662, 0.0], [2.821, 2.954, 39.556]], "species": ["Pd", "Pd", "La", "Pd", "Pd", "Pd", "La", "Pd", "La", "Pd", "Pd", "Pd", "Si", "Si", "Si", "Pd", "Pd", "Pd", "La", "La", "La", "Pd", "Si", "Pd", "Pd", "Pd", "Si", "Si", "Si", "Si", "Pd", "Si", "Si", "Si", "Si", "Pd", "Si", "Si", "Si", "Si", "Si", "Si", "Si", "Si", "Si", "Si", "Si", "Si", "Si", "Si", "Si", "Si", "Si", "Si", "Si", "Si", "Si", "Si", "Si", "Si", "Si", "Si", "Si", "Si", "Si", "Si", "Si", "Si", "Si", "Si", "Si", "Si", "Si", "Si", "Si", "Si", "Si", "Si", "Si", "Si", "Si", "Si", "Si", "Si", "Si", "Si", "Si", "Si", "Si", "Si", "Si", "Si", "Si", "Si", "Si", "Si", "Si", "Si", "Si", "Si", "Si", "Si", "Si", "Si", "Si", "Si", "Si", "Si", "Si", "Si", "Si", "Si", "Si", "Si", "Si", "Si", "Si", "Si", "Si", "Si", "Si", "Si", "Pd", "Pd", "Si", "Si", "Si", "Si", "Si", "Pd", "Si", "Si", "Si", "Pd", "Pd", "Pd", "Pd", "Pd", "Si", "Si", "Si", "La", "La", "La", "Pd", "Pd", "Si", "Si", "La", "La", "Pd", "Pd", "La", "Pd", "Pd", "Pd", "Pd", "Pd", "Pd", "Pd", "Pd", "Pd", "Pd", "Pd", "Pd", "Pd", "Pd", "Pd", "Pd", "La", "La", "La", "Pd", "Pd", "Pd", "Pd", "Pd", "Pd", "Pd", "Pd", "Pd", "La", "La", "La"], "cartesian_positions_angstrom": [[-4.897, 2.099, -16.397], [-6.815, -3.626, -16.277], [-7.736, 1.281, -16.267], [-3.929, 4.66, -16.243], [-8.613, -1.48, -16.28], [-5.858, -0.973, -16.239], [-3.966, -3.26, -16.146], [-2.964, -0.349, -16.153], [-1.974, 2.469, -16.07], [-3.033, 7.53, -16.131], [-6.844, 4.026, -16.07], [-0.138, 0.173, -16.025], [-4.783, 0.582, -14.628], [-2.5, 5.7, -14.552], [-8.161, 3.446, -14.063], [-4.236, -1.578, -13.867], [-7.496, -4.575, -13.784], [-1.647, 7.929, -13.668], [-4.89, 3.508, -13.533], [-7.088, -1.602, -13.426], [-1.902, 0.029, -13.109], [-4.277, 6.586, -13.204], [-1.84, 3.188, -12.91], [-7.29, 2.432, -11.897], [-5.245, 0.403, -11.881], [-2.02, 5.576, -11.86], [-6.666, -5.532, -11.71], [-4.363, -2.022, -11.564], [-1.664, 7.894, -11.313], [-4.434, 5.393, -11.065], [-3.083, 2.472, -10.864], [-7.427, 0.048, -10.675], [-0.949, 3.76, -10.689], [-6.211, -3.428, -10.61], [-5.439, 3.215, -10.56], [-4.027, 7.653, -10.567], [-3.352, 0.031, -10.392], [-0.684, -0.093, -10.363], [-1.911, 3.338, -8.409], [-3.883, 6.676, -8.336], [-7.663, -0.012, -8.307], [-5.808, -3.341, -8.26], [-5.739, 3.328, -8.247], [-1.951, 9.964, -8.136], [-3.81, -0.012, -8.127], [-3.813, 4.463, -7.51], [-7.712, -2.221, -7.458], [-1.927, 7.713, -7.473], [-3.857, -2.259, -7.455], [-7.683, 4.434, -7.482], [-5.766, 1.108, -7.458], [-1.909, 1.16, -7.417], [-7.693, -2.221, -5.104], [-1.923, 7.773, -5.104], [-5.77, 1.11, -5.104], [-7.693, 4.442, -5.104], [-1.923, 1.11, -5.104], [-3.846, 4.442, -5.104], [-3.846, -2.221, -5.104], [-5.77, -1.11, -4.318], [-7.693, 2.221, -4.318], [-3.846, 2.221, -4.318], [-5.77, 5.552, -4.318], [-7.693, -4.442, -4.318], [-1.923, 5.552, -4.318], [-1.923, -1.11, -4.318], [-5.77, -1.11, -1.963], [-7.693, 2.221, -1.963], [-3.846, 2.221, -1.963], [-5.77, 5.552, -1.963], [-7.693, -4.442, -1.963], [-1.923, 5.552, -1.963], [-1.923, -1.11, -1.963], [-3.846, 0.0, -1.178], [-5.77, 3.331, -1.178], [-1.923, 3.331, -1.178], [-3.846, 6.662, -1.178], [-5.77, -3.331, -1.178], [-7.693, 0.0, -1.178], [-1.923, 9.993, -1.178], [-3.846, 0.0, 1.178], [-5.77, 3.331, 1.178], [-1.923, 3.331, 1.178], [-3.846, 6.662, 1.178], [-5.77, -3.331, 1.178], [-7.693, 0.0, 1.178], [-1.923, 9.993, 1.178], [-1.923, 1.11, 1.963], [-3.846, 4.442, 1.963], [-7.693, -2.221, 1.963], [-1.923, 7.773, 1.963], [-3.846, -2.221, 1.963], [-5.77, 1.11, 1.963], [-7.693, 4.442, 1.963], [-1.923, 1.11, 4.318], [-3.846, 4.442, 4.318], [-7.693, -2.221, 4.318], [-1.923, 7.773, 4.318], [-3.846, -2.221, 4.318], [-5.77, 1.11, 4.318], [-7.693, 4.442, 4.318], [-7.693, -4.442, 5.104], [-1.923, 5.552, 5.104], [-5.77, -1.11, 5.104], [-7.693, 2.221, 5.104], [-1.923, -1.11, 5.104], [-3.846, 2.221, 5.104], [-5.77, 5.552, 5.104], [-7.738, 2.213, 7.387], [-5.813, -1.06, 7.452], [-1.933, 5.519, 7.467], [-5.8, 5.593, 7.448], [-1.937, -1.122, 7.482], [-7.699, -4.426, 7.521], [-3.833, 2.216, 7.538], [-5.832, 3.341, 8.155], [-5.773, -3.252, 8.243], [-3.842, 6.636, 8.264], [-3.875, -0.038, 8.289], [-7.761, 0.04, 8.255], [-9.596, 3.319, 8.271], [-1.899, 3.34, 8.401], [-5.021, 5.644, 10.206], [-3.395, 7.871, 10.456], [-6.307, 3.332, 10.446], [-8.564, 0.525, 10.444], [-3.817, -0.847, 10.509], [-5.139, -2.884, 10.488], [-9.024, 2.896, 10.546], [-3.084, 3.514, 10.626], [-0.809, 2.998, 10.731], [-4.732, 1.797, 11.31], [-2.781, 5.785, 11.515], [-7.046, 5.082, 11.974], [-6.825, -2.754, 12.223], [-7.788, -5.422, 12.202], [-5.555, -0.226, 12.353], [-2.856, 0.406, 12.357], [-4.79, 4.326, 12.318], [-7.962, -0.681, 12.38], [-2.833, 9.011, 12.557], [-3.502, -2.636, 13.287], [-7.504, 2.271, 13.341], [-1.895, 3.491, 13.653], [-4.584, 2.389, 13.694], [-2.209, 6.759, 13.71], [-6.398, -4.52, 14.182], [-4.213, 0.278, 14.541], [-6.884, -1.256, 15.598], [-1.112, -0.219, 15.643], [-5.031, -3.58, 15.995], [-3.901, 6.965, 15.974], [-5.001, 4.349, 15.962], [-7.876, 3.699, 16.016], [-5.96, 1.527, 16.012], [-7.943, -4.04, 16.065], [-3.042, 2.045, 16.045], [-8.729, 0.988, 16.06], [-2.058, 4.857, 16.115], [-3.911, -1.179, 16.258], [-3.382, 3.711, 18.426], [-5.38, -1.854, 18.486], [-9.141, 2.629, 18.396], [-6.237, 3.171, 18.42], [-8.147, -2.364, 18.402], [-2.316, -1.264, 18.49], [-5.308, 5.968, 18.438], [-7.17, 0.357, 18.365], [-1.45, 1.448, 18.381], [-6.288, -4.606, 18.531], [-2.37, 6.52, 18.496], [-4.316, 0.889, 18.46], [-6.582, 4.82, 20.946], [-8.418, -0.729, 20.87], [-2.688, 0.376, 20.9], [-7.539, -5.759, 20.963], [-3.712, 5.362, 20.85], [-5.61, -0.182, 20.906], [-6.565, -2.954, 21.012], [-2.731, 8.114, 20.958], [-4.618, 2.598, 20.861], [-1.723, 3.147, 20.83], [-3.708, -2.394, 20.896], [-7.52, 2.058, 20.824]]}}], "notes_on_the_results": {"notes": ["in all of its cells the two crystals have mixed, so the interface isn't abrupt: the barrier there is that of the mixed layer found, and not of the contact's own crystal and face, and the interface energy includes the heat of that reaction, as far as this thin cell and short search let it go"]}, "run_times": ["structure search with the learned potential PET-MAD, 2 runs (184 atoms): 560 to 1,033 s each on 16 vCPUs (AMD EPYC, Intel Xeon).", "r²SCAN relaxation in our DFT code, 2 runs (184 atoms): 215 to 279 s each on 16 vCPUs (AMD EPYC, Intel Xeon).", "r²SCAN single point in our DFT code (184 atoms): 611 s on 60 vCPUs (Intel Xeon).", "r²SCAN single point in our DFT code (184 atoms): 244 s on 60 vCPUs (Intel Xeon)."]}